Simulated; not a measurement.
{"formula": "MnCoP6", "space_group": "C2/m", "property": "magnetic ground state among collinear orders", "method": {"name": "r²SCAN", "program": "dft", "known_error": "On metals of V to Ni other than oxides and halides in our tests, it told rightly whether a magnet has a net moment or is an antiferromagnet in 82 of 96, made strong magnets' net moments 14% too large on average, and gave moments to 13 of 22 that have no magnetic order. Its competing phases and elements may have used any of our builds. Put on one zero, their energies agreed within 0.13 meV per atom in nine of ten, but about one magnetic run in fifty ended in another state."}, "notes": ["The moments are spins alone, and a site's is that within a sphere whose radius is about 0.4 of its atom's shortest bond.", "A label such as P1 counts that element's sites, in the structure's order.", "Moments that are too large can reverse the polarisation's sign, as they do in iron.", "r²SCAN puts the magnetic metals Cr, Fe and Co too low in energy beside many of their compounds, so one that has been made can seem unstable, most of all where that element is among its competing phases.", "In our tests r²SCAN made most magnetic metals' net moments too large, a few by over half. A weak moment can be several times too large, and even a large one may not be real."], "caution": "Some of these results are doubtful; see the notes after them.", "values": {"magnetic_order": "ferromagnetic", "kind_of_order_is_decided_in_this_method": true, "net_moment_μB_per_formula_unit": 1.95, "magnetisation_T": 0.19, "site_moments_μB": {"Mn": 2.08, "Co": -0.14, "P1": -0.05}, "spin_polarisation_at_fermi_level_percent": -93, "list_of_orders": [{"order": "parallel spins", "energy_meV_per_magnetic_atom": 0}, {"order": "spins opposed in none of the Mn–Mn pairs at 3.89 Å, none at 5.50 Å and half at 5.61 Å", "energy_meV_per_magnetic_atom": 23}, {"order": "spins opposed in none of the Mn–Mn pairs at 3.89 Å, none at 5.50 Å and all at 5.61 Å", "energy_meV_per_magnetic_atom": 30}, {"order": "spins opposed in none of the Mn–Mn pairs at 3.89 Å, all at 5.50 Å and none at 5.61 Å", "energy_meV_per_magnetic_atom": 44}, {"order": "spins opposed in all of the Mn–Mn pairs at 3.89 Å, all at 5.50 Å and all at 5.61 Å", "energy_meV_per_magnetic_atom": 54}]}, "structure": {"cell": {"a": 10.991, "b": 7.777, "c": 7.865, "beta": 134.49}, "sites": [["Mn", "4e", 0.25, 0.25, 0], ["Co", "4f", 0.25, 0.25, 0.5], ["P", "4i", 0.1429, 0, 0.7824], ["P", "4i", 0.1529, 0, 0.5081], ["P", "8j", 0.0067, 0.357, 0.3592], ["P", "8j", 0.1427, 0.1499, 0.1493]], "relaxed_in": "r²SCAN", "starting_structure": "a calculated one from the Alexandria database"}, "ground_state": {"method": "r²SCAN", "program": "dft", "energy_above_hull_meV_per_atom": 63}, "notes_on_the_results": {"notes": ["By their coarse meshes of k-points, the list's energies can be several meV off.", "The polarisation is averaged over about 0.1 eV, and is negative since it favours the minority spin.", "This is the lowest state found from 16 collinear starts. The list's distances and energies, per Mn, are from rougher runs with fewer k-points, on the structure relaxed from parallel spins. With the two compared states relaxed and with the full k-points, the best other state of short period (spins opposed in none of the pairs at 3.89 Å, none at 5.50 Å and all at 5.61 Å) lies 27 meV per Mn higher. An order that turns over less often, as with two layers up and two down, or unevenly, as with one spin in four, lies closer to parallel spins, at +22 meV per Mn with the full k-points, but isn't counted as the best other state. The list leaves out further states, from +51 up."]}}